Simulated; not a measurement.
{"formula": "Na3Ca3AlSb4", "space_group": "P6_3mc", "property": "band gap under pressure", "method": {"name": "r²SCAN+rVV10, from cells of slightly less and more volume with the shape and atoms relaxed, at 0 K", "program": "dft", "known_error": "In our tests of r²SCAN on nine mostly stiff crystals without moments, the gap's dE/d ln V was on average 1.0 eV from the measured one and its dE/dP 7 meV per GPa, though a soft crystal's error per GPa can be many times that."}, "notes": ["The slopes leave out spin–orbit coupling, which can change them.", "The remaining notes are on the crystal's structure and ground state.", "Without spin–orbit coupling, a narrow gap in r²SCAN+rVV10 of a compound of Sb, Te, Hg or Tl can be too wide as well as too narrow."], "structure": {"cell": {"a": 9.974, "c": 7.578}, "sites": [["Na", "6c", 0.1409, 0.8591, 0], ["Ca", "6c", 0.4791, 0.5209, 0.3227], ["Al", "2b", "1/3", "2/3", 0.6973], ["Sb", "2b", "1/3", "2/3", 0.0556], ["Sb", "6c", 0.1874, 0.8126, 0.5913]], "relaxed_in": "r²SCAN+rVV10", "starting_structure": "a measured one from the Crystallography Open Database"}, "values": {"gap_slope_with_pressure_meV_per_GPa": -65.8, "gap_slope_with_log_volume_eV": 2.2, "least_direct_gap_slope_with_log_volume_eV": 2.2, "hydrostatic_bulk_modulus_GPa": 33.5}, "ground_state": {"method": "r²SCAN+rVV10", "program": "dft", "energy_above_hull_meV_per_atom": 0, "band_gap_eV": 0.74, "band_gap_with_spin_orbit_eV": 0.64, "magnetic_order": "none"}, "notes_on_the_results": {"notes": ["With 2% less and more volume (steps of 0.02 in ln V), and the shape and atoms relaxed, the pressure changes by +0.70 and −0.64 GPa, which is a bulk modulus of 33.5 GPa. Each 1% of volume changes a by 0.31% and c by 0.38%.", "The r²SCAN+rVV10 gap changes by −45 meV when squeezed and by +43 meV when stretched, so dE/d ln V is 2.20 eV and dE/dP is −65.8 meV per GPa.", "The gap stays direct, so the least direct gap has nearly the same slope."]}, "run_times": {"this_property": ["r²SCAN+rVV10 relaxation in a fixed cell, 5 runs (22 atoms, 80 k-points): from 16 s (1 step) to 37 s (4 steps) on 16 vCPUs (AMD EPYC), summing to 2.2 min.", "r²SCAN+rVV10 single point with band energies, 3 runs (22 atoms, bands at 18 k-points): from 16 s (4×4×4 k-mesh) to 21 s (36 k-points) on 16 vCPUs (AMD EPYC), summing to 57 s.", "Together these used 51 vCPU-minutes."]}}